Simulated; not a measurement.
{"formula": "NaLiWCl6", "space_group": "P-31c", "property": "relaxed structure and formation energy", "method": {"name": "r²SCAN+U (U = 3 eV on W)", "program": "dft", "known_error": "On oxides and halides with a U in our tests, it missed measured formation enthalpies by 0.03 eV per atom and volumes by 1% on average. Its competing phases and elements may have used any of our builds. Put on one zero, their energies agreed within 0.13 meV per atom in nine of ten, but about one magnetic run in fifty ended in another state."}, "notes": ["A learned potential took the relaxation's first steps, and DFT finished it. No distortion of lower symmetry was looked for, except any that an order of spins or orbitals brings, so the crystal may be unstable against one.", "The values with spin–orbit coupling rest on a further run, with no atom moved and the spins started along c. All the others leave it out.", "The hull is built from a list of measured and predicted phases of these elements, in the same method. Most of those were relaxed by a learned potential and then loosely by DFT, which in a few left the potential's cell as it was.", "The energies of the metals with a U, and of O₂, F₂ and Cl₂, each have a shift that is fitted to measured formation enthalpies.", "The formation energy is relative to bcc Na, bcc Li, W's fitted energy and Cl₂'s fitted energy.", "Our list of phases has no other structure of this formula, so none was compared.", "Its gap is called direct or indirect in the zone of the magnetic cell, which is twice as large as the crystal's primitive cell and folds its bands.", "The formation energy isn't corrected for spin–orbit coupling.", "The gap in r²SCAN+U may be too narrow, but a U on Mo or W can also open a gap in a crystal that is really a metal.", "The magnetic orders were compared without spin–orbit coupling, which is strong on W, and can change which is lowest.", "r²SCAN+U can choose the wrong magnetic order, or give one to a crystal that really has none."], "caution": "Some of these results are doubtful; see the notes after them.", "structure": {"cell": {"a": 6.391, "c": 12.087}, "sites": [["Na", "2b", 0, 0, 0], ["Li", "2c", "1/3", "2/3", 0.25], ["W", "2d", "2/3", "1/3", 0.25], ["Cl", "12i", 0.0186, 0.3661, 0.6358]], "relaxed_in": "r²SCAN+U (U = 3 eV on W)", "before_relaxation": {"source": "a calculated one from the Alexandria database", "space_group": "P-31c", "cell": {"a": 6.449, "c": 12.333}, "sites": [["Na", "2b", 0, 0, 0], ["Li", "2c", "1/3", "2/3", 0.25], ["W", "2d", "2/3", "1/3", 0.25], ["Cl", "12i", 0.0212, 0.3707, 0.6384]]}}, "values": {"formation_energy_eV_per_atom": -1.497, "energy_above_hull_meV_per_atom": 0, "band_gap_eV": 1.71, "gap_is_direct": true, "least_direct_gap_eV": 1.71, "density_g_per_cm3": 3.31, "volume_Å3_per_atom": 23.75, "magnetic_order": "antiferromagnetic", "kind_of_order_is_decided_in_this_method": false, "net_moment_μB_per_formula_unit": 0.0, "band_gap_with_spin_orbit_eV": 1.69, "dimensions_of_bonding": 3, "is_polar": false, "nearest_neighbours_Å": {"W–Cl": 2.4, "Li–Cl": 2.56, "Na–Cl": 2.81}, "neighbours": {"Na": "6 Cl at 2.81 Å [NaCl₆ octahedron]", "Li": "6 Cl at 2.56 Å [LiCl₆ octahedron, angles 81 to 94°]", "W": "6 Cl at 2.40 Å [WCl₆ octahedron]", "Cl": "1 W at 2.40 Å, 1 Li at 2.56 Å and 1 Na at 2.81 Å"}, "shortest_distances_of_other_pairs_Å": {"Li–W": 3.69}, "lowest_mixture_of_other_formulas": [{"formula": "Na2WCl6", "space_group": "P2_1/c", "share_of_atoms": 0.5, "formation_energy_eV_per_atom": -1.516, "structure_is_from": "our own calculations"}, {"formula": "Li5WCl8", "space_group": "Cmmm", "share_of_atoms": 0.233, "formation_energy_eV_per_atom": -1.778, "structure_is_by_analogy": true}, {"formula": "LiWCl6", "space_group": "R3", "share_of_atoms": 0.222, "formation_energy_eV_per_atom": -1.228}, {"formula": "WCl3", "space_group": "R-3", "share_of_atoms": 0.044, "formation_energy_eV_per_atom": -1.063}], "energy_above_that_mixture_meV_per_atom": -4}, "notes_on_the_results": {"notes": ["Through its 6 Cl, Na shares corners with 6 Li and 6 W. Through its 6 Cl, Li shares edges with 3 W, and corners with 6 Na. Through its 6 Cl, W shares edges with 3 Li, and corners with 6 Na.", "The magnetic order is undecided, since the lowest states are too close to rank with confidence.", "The gap depends on the order: in r²SCAN+U and on the same k-points, another state, with a net moment of 2.0 μB per formula unit, has a gap that is 0.25 eV narrower.", "Occupations of the d shells' natural orbitals, out of 1 for each spin, with U = 3 eV on W: W, majority 0.98 × 2, 0.39 × 2, 0.24 and minority 0.36 × 2, 0.18, 0.14 × 2.", "The electrons with a U may settle in several states, and this is the lowest that a search found in this cell."]}, "run_times": {"relaxation_and_ground_state": ["The learned potential PET-MAD, first guess at the structure, which DFT may not use (18 atoms): 12 s on 4 vCPUs (AMD EPYC).", "r²SCAN+U single point, 4 runs (18 atoms, 32 k-points, spin-polarised): from 10 s to 22 s (light settings) on 4 vCPUs, summing to 65 s.", "r²SCAN+U single point, 8 runs (spin-polarised): from 11 s (36 atoms, 16 k-points, light settings) to 48 s (36 atoms, 54 k-points) on 16 vCPUs (Intel Xeon), summing to 2.6 min.", "r²SCAN+U search for the lowest filling of the orbitals, 2 runs (spin-polarised, light settings): 70 s (36 atoms, 4 k-points) and 76 s (18 atoms, 12 k-points) on 4 vCPUs (Intel Xeon).", "r²SCAN+U relaxation (18 atoms, 32 k-points, spin-polarised, 6 steps): 10 s on 16 vCPUs (Intel Xeon).", "r²SCAN+U single point (18 atoms, 32 k-points, light settings): 16 s on 4 vCPUs (Intel Xeon).", "r²SCAN+U single point with band energies, 4 runs (36 atoms, spin-polarised): from 19 s (12 k-points, bands at 11 k-points) to 82 s (54 k-points, bands at 47 k-points) on 16 vCPUs (Intel Xeon), summing to 3.6 min.", "r²SCAN+U+SOC single point with band energies (36 atoms, 12 k-points, bands at 11 k-points): 1.8 min on 16 vCPUs (Intel Xeon).", "Together these used 2.4 vCPU-hours."]}}